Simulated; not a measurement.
{"formula": "Mn23FeO32", "space_group": "P-1", "property": "magnetic ground state among collinear orders", "method": {"name": "r²SCAN+U (U = 1.7 eV on Mn and 2.5 eV on Fe)", "program": "dft", "known_error": "On oxides and halides with a U in our tests, it told rightly whether a magnet has a net moment or is an antiferromagnet in 158 of 184, missed measured ordered moments by 0.3 μB on average, and gave an order to 10 of 11 that really have none. Its competing phases and elements may have used any of our builds. Put on one zero, their energies agreed within 0.13 meV per atom in nine of ten, but about one magnetic run in fifty ended in another state."}, "notes": ["The moments are spins alone, and a site's is that within a sphere whose radius is about 0.4 of its atom's shortest bond.", "A label such as Mn1 counts that element's sites, in the structure's order.", "In our tests on oxides, the gap in r²SCAN with a U missed measured ones by 0.5 eV on average, and was about as often too wide as too narrow."], "caution": "Some of these results are doubtful; see the notes after them.", "values": {"magnetic_order": "ferrimagnetic", "kind_of_order_is_decided_in_this_method": true, "net_moment_μB_per_formula_unit": 19.0, "magnetisation_T": 0.35, "site_moments_μB": {"Mn1": -3.35, "Mn2": -3.29, "Mn3": -3.35, "Mn4": 4.0, "Mn5": [4.03, -4.03], "Mn6": -3.31, "Mn7": 3.38, "Mn8": [3.41, 3.35], "Mn9": 3.38, "Mn10": [3.41, 3.36], "Mn11": 4.0, "Mn12": -3.31, "Mn13": [4.03, -4.03], "Fe": -3.92, "O1": [0.06, 0.03], "O2": [0.06, 0.03], "O3": 0.06, "O4": -0.05, "O5": -0.05, "O6": [-0.02, -0.05], "O7": [-0.03, -0.06], "O8": -0.13, "O9": [-0.03, -0.06], "O12": [-0.03, -0.06], "O13": 0.06, "O14": 0.06, "O15": [0.06, 0.03], "O16": [0.06, 0.03]}, "list_of_orders": [{"order": "spins opposed in all of the Mn10–Mn3 pairs at 2.90 Å, all of the Mn2–Mn8 pairs at 2.92 Å, all of the Fe–Mn6 pairs at 3.10 Å, none of the Mn10–Mn12 pairs at 3.12 Å and none of the Mn13–Mn6 pairs at 3.44 Å", "energy_meV_per_magnetic_atom": -47}, {"order": "the ground state's order (spins opposed in all of the Mn10–Mn3 pairs at 2.90 Å, all of the Mn2–Mn8 pairs at 2.92 Å, none of the Fe–Mn6 pairs at 3.10 Å, all of the Mn10–Mn12 pairs at 3.12 Å and half of the Mn13–Mn6 pairs at 3.44 Å)", "energy_meV_per_magnetic_atom": -47}, {"order": "spins opposed in all of the Mn10–Mn3 pairs at 2.90 Å, all of the Mn2–Mn8 pairs at 2.92 Å, half of the Fe–Mn6 pairs at 3.10 Å, half of the Mn10–Mn12 pairs at 3.12 Å and half of the Mn13–Mn6 pairs at 3.44 Å", "energy_meV_per_magnetic_atom": -45}, {"order": "Fe opposed to Mn (spins opposed in none of the Mn10–Mn3 pairs at 2.90 Å, none of the Mn2–Mn8 pairs at 2.92 Å, all of the Fe–Mn6 pairs at 3.10 Å, none of the Mn10–Mn12 pairs at 3.12 Å and none of the Mn13–Mn6 pairs at 3.44 Å)", "energy_meV_per_magnetic_atom": -13.6}, {"order": "parallel spins", "energy_meV_per_magnetic_atom": 0}]}, "structure": {"cell": {"a": 6.258, "b": 10.276, "c": 10.28, "alpha": 105.17, "beta": 94.78, "gamma": 94.48}, "sites": [["Mn", "1a", 0, 0, 0], ["Mn", "1e", 0.5, 0.5, 0], ["Mn", "1f", 0.5, 0, 0.5], ["Mn", "2i", 0.0014, 0.5645, 0.1872], ["Mn", "2i", 0.0019, 0.9382, 0.312], ["Mn", "2i", 0.0066, 0.7477, 0.7478], ["Mn", "2i", 0.2442, 0.2508, 0.5038], ["Mn", "2i", 0.2489, 0.2501, 0.0008], ["Mn", "2i", 0.2516, 0.7507, -0.0009], ["Mn", "2i", 0.2548, 0.7507, 0.4994], ["Mn", "2i", 0.4913, 0.4357, 0.3138], ["Mn", "2i", 0.4989, 0.2504, 0.7513], ["Mn", "2i", 0.5013, 0.9373, 0.8115], ["Fe", "1g", 0, 0.5, 0.5], ["O", "2i", 0.0054, 0.1294, 0.8937], ["O", "2i", 0.0046, 0.1438, 0.3794], ["O", "2i", 0.01, 0.6425, 0.8769], ["O", "2i", 0.012, 0.6327, 0.3905], ["O", "2i", 0.2139, 0.3729, 0.3862], ["O", "2i", 0.2263, 0.1296, 0.1163], ["O", "2i", 0.229, 0.8651, 0.8777], ["O", "2i", 0.2395, 0.6311, 0.6159], ["O", "2i", 0.2708, 0.135, 0.6232], ["O", "2i", 0.2718, 0.372, 0.8864], ["O", "2i", 0.2733, 0.6356, 0.1205], ["O", "2i", 0.2743, 0.8723, 0.3847], ["O", "2i", 0.4888, 0.3574, 0.6231], ["O", "2i", 0.4902, 0.3723, 0.1082], ["O", "2i", 0.4945, 0.8571, 0.1203], ["O", "2i", 0.4991, 0.8703, 0.6062]], "relaxed_in": "r²SCAN+U (U = 1.7 eV on Mn and 2.5 eV on Fe)", "starting_structure": "a calculated one from the Materials Project"}, "ground_state": {"method": "r²SCAN+U", "program": "dft", "energy_above_hull_meV_per_atom": 3}, "notes_on_the_results": {"notes": ["By their coarse meshes of k-points, the list's energies can be several meV off.", "Spins are opposed in all of the Mn10–Mn3 pairs at 2.88 Å and in all of the Mn6–Mn9 pairs at 2.88 Å.", "This is the lowest state found from 79 collinear starts. The list's distances and energies, per Mn or Fe atom, are from rougher runs with fewer k-points, on the structure relaxed from parallel spins. With the two compared states relaxed and with the full k-points, this state lies 50 meV per Mn or Fe atom below parallel spins. The order that is lowest in the list has no final run to set against this one, so the pattern of the opposed spins is in doubt. The list leaves out further states, from −45 up.", "In its magnetic order, a distortion shifts atoms by up to 0.01 Å, which is averaged out in the structure that is given.", "The electrons with a U may settle in several states, and this is the lowest that a search found in this cell."]}}